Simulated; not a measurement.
{"material": "amorphous SiO₂/largely crystalline HfO₂ with an oxide layer of 50% Ce and 50% Sr", "family": "dipole layers between amorphous silica and largely crystalline hafnia", "design": {"dopant": "Sr", "codopant": "Ce", "share": 50}, "added_cations_1e14_per_cm2": {"Ce": 3.63, "Sr": 3.63}, "method": "Learned potentials made this structure. NEP89 quenched the two films, and PET-MAD relaxed them, and then, with every mass set to 25 u, melted the middle of the stack at 5000 K, held it at 3200 K for 4.5 ps, cooled it to 1400 K in 9 ps and then to 100 K, and relaxed it. r²SCAN at 500 eV (PAW, Γ point, dipole correction) then relaxed it for up to 12 steps, towards 0.12 eV/Å. Atoms tagged 0 stayed where the potentials put them, and those tagged 2 moved as one body. The undoped stacks' and crystalline oxides' values were calculated beforehand in the DFT code, with the same PAW files. A threshold shift is the vacuum step of a blank, which is the same stack with a layer of HfO₂, less this stack's.", "check_against_measurements": "This method missed its check: for six elements, differences between mean shifts were 0.32 V off, where 0.25 was allowed and predicting no change gives 0.44. That supports a large change's direction, and not its size. The other quantities are unchecked. No measured shift was compared for Ce. Measured with Sr alone, in other stacks: the most negative of five caps of unknown dose (Kirsch et al., Applied Physics Letters, 2008), whose shifts were 0.25 to 0.6 V in size (Sivasubramani et al., VLSI Symposium 2007).", "limits": "There is no silicon channel, gate metal or fixed charge, and the layer was put at the interface by hand. The potentials have no explicit long-range electrostatics. PET-MAD's energies favour large dipoles more than r²SCAN's do, so it probably exaggerates differences between layers. The slab's free faces can set its gap. The melt's height is fixed by an assumed volume for each oxide, which the added thickness mostly repeats.", "note": "This is one small glass. Its step scatters from glass to glass by 0.6 to 1.2 V, depending on the layer, so only the mean of many is a prediction. A state's shares are as the DFT code divides it among the atoms, and another division would give other shares.", "zero_of_the_shifts": "The blank only adds HfO₂ to HfO₂, which should shift nothing, yet its vacuum step lies 0.26 ± 0.05 V from that of the stack with no layer, for an unknown cause. So the zero of these shifts is unsure by about that much, and those from the blank were mostly more negative than the measured ones.", "threshold_shift_of_all_cells_V": {"mean": -0.709, "standard_error": 0.071, "cells": 123, "mean_from_the_stack_with_no_layer": -0.44}, "r2SCAN": {"vacuum_step_hafnia_less_silica_eV": -0.914, "slab_gap_eV": 1.662, "highest_filled_state_shares": {"O": 0.95, "Si": 0.01, "Hf": 0.02, "Sr": 0.02, "Ce": 0.01}, "lowest_empty_state_shares": {"O": 0.03, "Si": 0.0, "Hf": 0.0, "Sr": 0.0, "Ce": 0.96}, "threshold_shift_V": -0.776, "largest_force_left_eV_per_angstrom": 0.069, "dopants": {"Ce": {"effective_coordination_number": 4.65, "oxygen_bond_angstrom": 2.209, "share_of_its_oxygens_on_Si": 0.61, "share_of_its_oxygens_on_Hf": 0.33}, "Sr": {"effective_coordination_number": 5.47, "oxygen_bond_angstrom": 2.518, "share_of_its_oxygens_on_Si": 0.5, "share_of_its_oxygens_on_Hf": 0.55}}, "Si_O_Si_bridges": 40, "oxygens_on_one_Si": 16, "O_O_bonds": 0}, "structure_from_the_learned_potentials": {"cell_angstrom": [10.5, 10.5, 29.0], "elements": "O O O O O O O O O Si O O Si Si O Si Si Si O O O O O O O Si O O O O O Si O O O O O O O O O O Si Si Si O Si O O O Si O O O Si Si O O Si Si Si O Si O Si Si O O Si O Si Si O Hf O O O O O O O Hf Hf O O O Hf Hf O Hf O O O Hf Hf O Hf O O O Hf O O O O O O Hf O O O O Hf O O Hf O Hf Hf O O O O Hf O Hf O O O O O Hf O Hf Hf O Hf Hf O Hf O Hf O O Sr O O Sr O O Ce Ce O Sr O O O O O Sr Ce O Ce O", "tags": "10010001001010111010110111011000110111100011001000000010111011111011000022212112122111212112221111111212121121222111112212211211122222122122212211111111111111111111", "positions_angstrom": [[3.283, 2.866, 12.311], [7.977, 2.748, 6.682], [0.426, 9.484, 7.264], [2.62, 9.626, 12.257], [2.584, 2.646, 5.554], [4.185, 0.449, 6.015], [9.515, 9.741, 5.077], [1.96, 8.428, 9.87], [2.039, 4.202, 7.58], [7.746, 1.691, 7.877], [9.983, 10.431, 15.428], [6.371, 1.012, 7.42], [2.537, 1.347, 9.27], [0.568, 9.525, 5.638], [1.543, 5.719, 9.66], [5.377, 5.324, 9.472], [1.425, 7.039, 10.571], [9.56, 9.828, 8.052], [6.335, 10.413, 10.001], [1.297, 8.131, 5.14], [8.478, 5.952, 10.037], [3.678, 0.235, 9.604], [8.597, 4.931, 5.44], [8.03, 8.085, 11.405], [7.562, 2.146, 9.432], [4.185, 2.978, 10.993], [0.085, 3.268, 6.052], [5.281, 7.508, 14.319], [7.014, 5.73, 12.407], [8.351, 9.051, 7.296], [9.152, 0.88, 7.882], [5.559, 10.349, 6.673], [5.518, 2.099, 11.226], [6.252, 6.128, 16.47], [2.138, 6.81, 7.316], [1.176, 1.334, 10.095], [10.482, 7.355, 11.169], [7.825, 1.247, 11.856], [1.036, 1.704, 13.212], [9.245, 4.48, 8.024], [2.243, 1.184, 7.706], [7.773, 6.522, 7.391], [7.424, 6.598, 11.126], [3.033, 8.646, 11.116], [9.147, 3.828, 6.516], [1.614, 5.299, 5.257], [9.504, 1.351, 16.061], [8.038, 7.598, 5.054], [1.598, 0.23, 5.304], [6.657, 4.666, 8.651], [1.607, 3.85, 6.062], [4.051, 5.562, 8.574], [10.165, 6.702, 6.42], [6.602, 9.758, 5.533], [6.812, 1.31, 10.641], [1.216, 6.734, 5.981], [3.37, 2.717, 9.637], [4.549, 8.636, 10.549], [4.962, 9.76, 9.46], [2.69, 1.112, 6.137], [5.301, 7.342, 15.928], [2.737, 7.03, 11.623], [9.519, 8.695, 11.092], [6.02, 6.628, 10.207], [2.576, 2.11, 13.61], [8.066, 5.465, 8.572], [4.795, 4.492, 10.797], [9.555, 9.357, 9.588], [8.619, 6.443, 6.018], [5.19, 9.317, 7.905], [2.451, 5.576, 8.328], [8.099, 9.102, 5.684], [5.658, 4.074, 22.128], [4.188, 7.575, 23.516], [2.892, 2.328, 23.89], [7.159, 5.772, 20.273], [5.335, 9.324, 23.941], [9.425, 9.472, 19.721], [2.475, 3.252, 14.764], [8.187, 4.076, 21.938], [7.179, 4.039, 18.298], [6.774, 5.824, 22.419], [1.524, 2.328, 22.416], [4.642, 4.484, 18.675], [9.562, 2.226, 19.941], [9.799, 7.285, 18.144], [1.525, 9.326, 22.413], [0.56, 5.798, 18.377], [0.086, 2.324, 23.942], [2.808, 0.579, 19.823], [9.75, 5.774, 20.148], [2.893, 9.329, 23.888], [2.891, 5.83, 23.889], [4.188, 0.574, 23.518], [8.559, 4.075, 19.845], [5.184, 4.354, 14.227], [3.055, 3.931, 19.799], [6.936, 9.406, 20.345], [4.87, 2.502, 16.735], [8.512, 2.26, 15.202], [5.889, 9.103, 18.639], [2.938, 7.576, 21.931], [1.8, 9.319, 20.315], [5.333, 5.824, 23.941], [3.98, 9.67, 18.983], [8.142, 5.827, 23.895], [7.019, 2.364, 20.288], [5.824, 2.52, 18.518], [0.408, 4.077, 22.129], [7.266, 7.637, 18.411], [0.409, 7.577, 22.128], [0.086, 9.326, 23.941], [9.439, 7.576, 23.521], [9.242, 1.026, 17.714], [1.708, 2.379, 20.283], [6.165, 5.862, 18.477], [1.933, 7.416, 18.055], [2.016, 7.104, 15.61], [4.187, 4.074, 23.519], [8.188, 0.576, 21.936], [6.567, 0.576, 18.359], [8.144, 2.328, 23.896], [8.189, 7.575, 21.937], [0.44, 2.404, 18.353], [4.839, 7.274, 19.238], [6.775, 2.326, 22.421], [4.2, 2.117, 19.66], [0.833, 5.692, 16.313], [2.117, 9.125, 15.836], [2.938, 0.576, 21.932], [5.66, 0.576, 22.129], [9.44, 0.575, 23.52], [0.409, 0.576, 22.125], [1.523, 5.828, 22.415], [2.947, 7.728, 19.691], [5.334, 2.325, 23.946], [6.776, 9.326, 22.418], [8.28, 0.609, 19.718], [5.662, 7.575, 22.128], [9.438, 4.075, 23.522], [8.143, 9.328, 23.894], [8.701, 7.569, 19.815], [2.935, 4.076, 21.934], [0.085, 5.826, 23.943], [7.225, 3.184, 13.42], [2.976, 5.839, 14.254], [10.028, 9.858, 12.085], [0.288, 9.387, 17.614], [0.885, 7.748, 14.06], [2.073, 5.814, 20.141], [10.042, 1.713, 11.507], [3.911, 4.297, 15.964], [9.852, 4.131, 18.229], [0.092, 3.982, 14.655], [0.342, 2.286, 16.324], [3.223, 0.796, 14.205], [3.877, 6.69, 16.44], [5.495, 8.803, 16.626], [1.952, 3.922, 18.162], [3.828, 0.219, 16.361], [4.654, 5.998, 12.97], [9.544, 3.39, 12.382], [1.121, 9.784, 13.925], [1.784, 0.809, 18.164]]}, "structure_after_r2SCAN": {"cell_angstrom": [10.5, 10.5, 29.0], "elements": "O O O O O O O O O Si O O Si Si O Si Si Si O O O O O O O Si O O O O O Si O O O O O O O O O O Si Si Si O Si O O O Si O O O Si Si O O Si Si Si O Si O Si Si O O Si O Si Si O Hf O O O O O O O Hf Hf O O O Hf Hf O Hf O O O Hf Hf O Hf O O O Hf O O O O O O Hf O O O O Hf O O Hf O Hf Hf O O O O Hf O Hf O O O O O Hf O Hf Hf O Hf Hf O Hf O Hf O O Sr O O Sr O O Ce Ce O Sr O O O O O Sr Ce O Ce O", "tags": "10010001001010111010110111011000110111100011001000000010111011111011000022212112122111212112221111111212121121222111112212211211122222122122212211111111111111111111", "positions_angstrom": [[3.346, 3.015, 12.286], [7.977, 2.748, 6.682], [0.426, 9.484, 7.264], [2.733, 9.687, 12.223], [2.584, 2.646, 5.554], [4.185, 0.449, 6.015], [9.515, 9.741, 5.077], [2.015, 8.461, 9.864], [2.039, 4.202, 7.58], [7.746, 1.691, 7.877], [10.279, 10.611, 15.469], [6.371, 1.012, 7.42], [2.587, 1.376, 9.264], [0.568, 9.525, 5.638], [1.566, 5.745, 9.676], [5.399, 5.371, 9.454], [1.486, 7.078, 10.579], [9.56, 9.828, 8.052], [6.382, 10.459, 10.016], [1.297, 8.131, 5.14], [8.533, 5.974, 10.013], [3.724, 0.259, 9.594], [8.597, 4.931, 5.44], [8.097, 8.135, 11.386], [7.554, 2.195, 9.407], [4.249, 3.041, 10.97], [0.085, 3.268, 6.052], [5.558, 7.619, 14.255], [7.092, 5.784, 12.357], [8.351, 9.051, 7.296], [9.152, 0.88, 7.882], [5.559, 10.349, 6.673], [5.556, 2.138, 11.233], [6.684, 6.321, 16.405], [2.138, 6.81, 7.316], [1.248, 1.382, 10.12], [10.551, 7.404, 11.199], [7.911, 1.354, 11.841], [1.192, 1.818, 13.263], [9.245, 4.48, 8.024], [2.243, 1.184, 7.706], [7.773, 6.522, 7.391], [7.492, 6.658, 11.077], [3.106, 8.679, 11.093], [9.147, 3.828, 6.516], [1.614, 5.299, 5.257], [9.851, 1.543, 16.105], [8.038, 7.598, 5.054], [1.598, 0.23, 5.304], [6.657, 4.666, 8.651], [1.607, 3.85, 6.062], [4.051, 5.562, 8.574], [10.165, 6.702, 6.42], [6.602, 9.758, 5.533], [6.863, 1.368, 10.649], [1.216, 6.734, 5.981], [3.443, 2.744, 9.612], [4.618, 8.65, 10.529], [5.015, 9.796, 9.46], [2.69, 1.112, 6.137], [5.67, 7.475, 15.865], [2.803, 7.071, 11.618], [9.595, 8.753, 11.112], [6.086, 6.674, 10.156], [2.735, 2.249, 13.621], [8.066, 5.465, 8.572], [4.856, 4.553, 10.787], [9.604, 9.38, 9.594], [8.619, 6.443, 6.018], [5.19, 9.317, 7.905], [2.451, 5.576, 8.328], [8.099, 9.102, 5.684], [6.176, 4.299, 22.104], [4.706, 7.8, 23.491], [3.411, 2.553, 23.866], [7.635, 5.999, 20.228], [5.853, 9.55, 23.916], [9.893, 9.688, 19.719], [2.699, 3.406, 14.761], [8.706, 4.301, 21.914], [7.667, 4.249, 18.247], [7.293, 6.05, 22.394], [2.042, 2.553, 22.391], [5.127, 4.687, 18.636], [10.048, 2.437, 19.944], [10.278, 7.499, 18.144], [2.043, 9.552, 22.389], [1.03, 6.024, 18.436], [0.604, 2.55, 23.918], [3.299, 0.794, 19.794], [10.222, 6.001, 20.154], [3.412, 9.554, 23.864], [3.41, 6.056, 23.865], [4.706, 0.8, 23.494], [9.03, 4.284, 19.827], [5.372, 4.457, 14.252], [3.56, 4.13, 19.776], [7.405, 9.599, 20.297], [5.245, 2.676, 16.726], [8.806, 2.436, 15.288], [6.366, 9.308, 18.564], [3.456, 7.802, 21.906], [2.299, 9.544, 20.288], [5.851, 6.049, 23.916], [4.458, 9.879, 18.942], [8.661, 6.052, 23.87], [7.498, 2.595, 20.245], [6.302, 2.728, 18.466], [0.926, 4.302, 22.104], [7.743, 7.846, 18.34], [0.927, 7.802, 22.103], [0.605, 9.551, 23.916], [9.957, 7.801, 23.496], [9.67, 1.227, 17.762], [2.203, 2.594, 20.252], [6.648, 6.068, 18.414], [2.399, 7.642, 18.037], [2.357, 7.277, 15.64], [4.705, 4.299, 23.494], [8.706, 0.801, 21.912], [7.027, 0.785, 18.317], [8.662, 2.553, 23.871], [8.708, 7.8, 21.912], [0.906, 2.606, 18.35], [5.32, 7.481, 19.184], [7.294, 2.552, 22.396], [4.696, 2.327, 19.631], [1.281, 5.816, 16.379], [2.46, 9.304, 15.792], [3.456, 0.802, 21.908], [6.178, 0.802, 22.104], [9.959, 0.8, 23.495], [0.928, 0.801, 22.1], [2.041, 6.053, 22.39], [3.442, 7.953, 19.661], [5.853, 2.55, 23.921], [7.294, 9.551, 22.394], [8.744, 0.82, 19.705], [6.18, 7.8, 22.103], [9.956, 4.301, 23.498], [8.662, 9.554, 23.869], [9.143, 7.79, 19.793], [3.454, 4.302, 21.91], [0.603, 6.052, 23.919], [7.411, 3.252, 13.511], [3.208, 5.989, 14.255], [10.107, 9.908, 12.112], [0.731, 9.608, 17.634], [1.105, 7.84, 14.166], [2.57, 6.023, 20.11], [10.168, 1.792, 11.608], [4.134, 4.415, 16.022], [10.355, 4.344, 18.256], [0.332, 4.224, 14.713], [0.694, 2.478, 16.319], [3.452, 0.948, 14.154], [4.262, 6.786, 16.393], [5.855, 8.938, 16.574], [2.476, 4.087, 18.118], [4.2, 0.371, 16.287], [4.834, 6.079, 12.964], [9.674, 3.487, 12.477], [1.32, 9.885, 13.94], [2.268, 1.023, 18.127]]}, "run_times": ["melt and quench of 2 cells with the learned potential PET-MAD, 64 runs (164 atoms): 2,319 to 6,924 s each on 4 vCPUs (AMD EPYC, Intel Xeon).", "r²SCAN relaxation, 128 runs (164 atoms): 512 to 8,379 s each on 16 vCPUs (AMD EPYC, Intel Xeon).", "HSE06 single point, 4 runs (164 atoms): 915 to 1,430 s each on 16 vCPUs (Intel Xeon)."]}